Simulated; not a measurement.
{"formula": "As", "space_group": "R-3m", "property": "relaxed structure and ground state", "method": {"name": "PBE", "program": "dft", "in_general": "The crystal is relaxed with density functional theory in a plane-wave PAW code, using PBE, a GGA functional, with spin. DFT starts from a learned potential's guess (PET-MAD or PET-OMat) where that lies near the starting structure, and from the starting structure too where the guess goes far. A few collinear magnetic orders are tried wherever a moment survives, and the relaxation keeps the starting symmetry unless such an order lowers it. All this is at 0 K, for perfectly ordered crystals, without zero-point energy, spin–orbit coupling, a Hubbard U or long-range dispersion forces."}, "notes": ["Formation energy: 0.000 eV per atom, from grey As (space group R-3m)."], "values": {"volume_Å3_per_atom": 22.74, "density_g_per_cm3": 5.47, "formation_energy_eV_per_atom": 0.0, "band_gap_eV": 0.0, "magnetic_order": "none"}, "structure": {"cell": {"a": 3.807, "c": 10.869}, "sites": [["As", "6c", 0, 0, 0.226]], "relaxed_in": "PBE", "starting_structure": "a measured one from the Crystallography Open Database", "before_relaxation": {"space_group": "R-3m", "cell": {"a": 3.76, "c": 10.547}, "sites": [["As", "6c", 0, 0, 0.2271]]}}, "measured": ["Measured at 299 K: a = 3.760 Å and c = 10.547 Å (Schiferl and Barrett, Journal of Applied Crystallography, 1969; COD 9009652). The relaxed volume is 5.7% larger. In the measured cell, the relaxed fractional coordinates put every atom within 0.02 Å of its measured place."], "notes_on_the_results": {"notes": ["Relaxed As: space group R-3m, 2 atoms in the primitive cell, 22.74 Å³ per atom, 5.47 g/cm³", "Neighbours: As has 3 As at 2.55 Å.", "The strongest bonds, judged by their lengths, form layers, and the shortest contact between those is As–As at 3.21 Å.", "DFT ends in this structure from the starting structure.", "Magnetism: no moments survive from a start with parallel spins.", "Band gap (PBE): none, as the valence and conduction bands overlap, by at least 0.64 eV. The density of states at the Fermi level, averaged over about 0.1 eV, is 0.11 per eV per atom."]}, "run_times": {"this_calculation": ["PBE single point, 2 runs (2 atoms, spin-polarised): 2 s (6×6×6 k-mesh) and 3 s (196 k-points) on 4 vCPUs.", "PBE relaxation, 7 runs (2 atoms): from 6 s (196 k-points, 9 steps) to 1.8 min (2,048 k-points, 20 steps) on 4 vCPUs, summing to 2.8 min.", "PBE single point with band energies, 4 runs (2 atoms, 1,024 k-points): from 1 s (bands at 15 k-points) to 11 s (bands at 1,852 k-points) on 4 vCPUs (AMD EPYC), summing to 18 s.", "Together these used 13 vCPU-minutes."]}}